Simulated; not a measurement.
{"formula": "C4H3ClO4", "space_group": "P2_1/c", "property": "refractive index and optical absorption", "method": {"name": "r²SCAN+rVV10 by independent particles, moved to HSE06's gap, without excitons, local fields, phonons or spin–orbit coupling", "program": "dft", "known_error": "In our tests on three crystals of molecules or rare-gas atoms the refractive index was 6 to 9% too high, partly because their relaxed cells are denser than the measured ones."}, "notes": ["The onsets rest on HSE06's gap, which is too narrow in such crystals, and leave out excitons, which lower a real edge and so take back much of that error, or reverse it. In our two tests, that gap lay 0.3 and 0.4 eV above the measured edge of absorption.", "Coordinates of k are in the reciprocal axes of the conventional cell.", "The remaining notes are on the crystal's structure and ground state.", "In a crystal of molecules, the gap in r²SCAN+rVV10 was typically 35 to 45% narrower than by G₀W₀ in our tests."], "structure": {"cell": {"a": 7.571, "b": 4.903, "c": 15.285, "beta": 92.56}, "sites": [["C", "4e", 0.1302, 0.2155, 0.0662], ["C", "4e", 0.1312, 0.0427, 0.1336], ["C", "4e", 0.2933, 0.5389, 0.6881], ["C", "4e", 0.295, 0.1693, 0.5362], ["H", "4e", 0.0063, 0.2232, 0.534], ["H", "4e", 0.3874, 0.6143, 0.9637], ["H", "4e", 0.4576, 0.6648, 0.2059], ["O", "4e", 0.27, 0.5301, 0.9799], ["O", "4e", 0.3497, 0.7184, 0.1692], ["O", "4e", 0.3525, 0.1105, 0.2463], ["O", "4e", 0.4415, 0.2452, 0.0622], ["Cl", "4e", 0.0598, 0.0993, 0.8314]], "relaxed_in": "r²SCAN+rVV10", "starting_structure": "a measured one from the Crystallography Open Database"}, "values": {"refractive_index_at_long_wavelengths": 1.67, "electronic_permittivity": 2.78, "refractive_index_at_589_nm": 1.7, "refractive_index_at_589_nm_by_polarisation": {"at 36° from c": 1.67, "along b": 1.69, "at 33° from a": 1.75}, "birefringence_at_long_wavelengths": 0.063, "birefringence_at_589_nm": 0.079, "abbe_number": 27, "onset_of_direct_absorption_at_1_per_μm_eV": 4.92, "onset_above_band_gap_eV": 0.1, "onset_of_direct_absorption_at_10_per_μm_eV": 4.92, "direct_absorption_at_589_nm_per_μm": 0, "efficiency_of_an_ideal_solar_cell_0.5_μm_thick_by_direct_absorption_percent": 0.0}, "ground_state": {"method": "r²SCAN+rVV10", "program": "dft", "energy_above_hull_meV_per_atom": 213, "magnetic_order": "none"}, "notes_on_the_results": {"notes": ["Every transition is moved up by 0.97 eV, which makes the least direct gap 4.92 eV, as in HSE06. The band gap in HSE06 is 4.82 eV, and without phonons nothing is absorbed between the two.", "The transition across r²SCAN+rVV10's least direct gap, at a point near k = (0, 0.38, 0), is weak: its Kane energy 2|p|²/m is 0.87 eV, as a mean over polarisations. The first transition at that point whose mean Kane energy is 1 eV or more lies 0.09 eV higher. But absorption is strong just above that gap, so the transition across the least direct gap doesn't describe the edge.", "The polarisations' onsets lie close together: their spread, from where one reaches 1 per μm to where all do, is 0.06 eV.", "Up to 12 eV, the mean ε₂, smoothed by 0.1 eV, has 6 peaks, of which the lowest in energy and the most prominent are 4.3 at 5.1 eV, 1.5 at 6.4 eV, 2.1 at 7.9 eV and 2.1 at 10.3 eV.", "The remaining notes are on the crystal's structure and ground state.", "Its volume ends 6% smaller than in the measured structure from which it began. The calculation leaves out thermal and zero-point expansion."]}, "run_times": {"this_property": ["HSE06 single point with band energies (48 atoms, 8 k-points, bands at 7 k-points): 45 s on 16 vCPUs (Intel Xeon).", "r²SCAN+rVV10 single point with independent-particle optics (48 atoms, 36 k-points, 18-point k-mesh for the optics, 229 bands, k·p interpolation between the k-points): 45 s on 16 vCPUs (Intel Xeon).", "r²SCAN+rVV10 single point with independent-particle optics (48 atoms, 36 k-points, 1 k-point for the optics, 77 empty bands): 46 s on 16 vCPUs (Intel Xeon).", "Together these used 36 vCPU-minutes."]}}